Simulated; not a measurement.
{"formula": "Rb3Sb2Br9", "space_group": "P-3m1", "property": "relaxed structure and ground state", "method": {"name": "rev-vdW-DF2", "program": "VASP 6.6.1", "in_general": "The crystal is relaxed with density functional theory in VASP, a plane-wave PAW code, using rev-vdW-DF2, a nonlocal van der Waals functional, with spin. DFT starts from a learned potential's guess (PET-MAD or PET-OMat) where that lies near the starting structure, and from the starting structure too where the guess goes far. A few collinear magnetic orders are tried wherever a moment survives, and the relaxation keeps the starting symmetry unless such an order lowers it. All this is at 0 K, for perfectly ordered crystals, without zero-point energy, spin–orbit coupling or a Hubbard U. VASP gives the energies, forces and stresses, and our own optimiser moves the atoms and the cell, with the stress corrected for the finite cutoff."}, "structure": {"cell": {"a": 7.767, "c": 9.643}, "sites": [["Rb", "1a", 0, 0, 0], ["Rb", "2d", "1/3", "2/3", 0.3329], ["Sb", "2d", "1/3", "2/3", 0.8068], ["Br", "3e", 0.5, 0, 0], ["Br", "6i", 0.1648, 0.8352, 0.658]], "relaxed_in": "rev-vdW-DF2", "starting_structure": "a calculated one from the Materials Project", "before_relaxation": {"space_group": "P-3m1", "cell": {"a": 7.853, "c": 9.705}, "sites": [["Rb", "1a", 0, 0, 0], ["Rb", "2d", "1/3", "2/3", 0.3326], ["Sb", "2d", "1/3", "2/3", 0.8093], ["Br", "3e", 0.5, 0, 0], ["Br", "6i", 0.1687, 0.8313, 0.6597]]}}, "values": {"volume_Å3_per_atom": 35.98, "density_g_per_cm3": 4.02, "formation_energy_eV_per_atom": -1.156, "band_gap_eV": 1.77, "least_direct_gap_eV": 1.78, "magnetic_order": "none"}, "notes_on_the_results": {"notes": ["Relaxed Rb₃Sb₂Br₉: space group P-3m1, 14 atoms in the primitive cell, 35.98 Å³ per atom, 4.02 g/cm³", "Neighbours: Rb1 has 12 Br (6 at 3.88 and 6 at 3.97 Å) [RbBr₁₂ cuboctahedron]. Rb2 has 12 Br (3 at 3.87, 6 at 3.88 and 3 at 3.92 Å) [RbBr₁₂ cuboctahedron]. Sb has 6 Br (3 at 2.68 and 3 at 2.91 Å) [SbBr₆ octahedron, angles 84 to 94°]. Br1 has 2 Sb at 2.91 Å (180° apart) and 4 Rb (2 at 3.88 and 2 at 3.92 Å). Br2 has 1 Sb at 2.68 Å and 4 Rb (1 at 3.87, 2 at 3.88 and 1 at 3.97 Å).", "Formation energy: −1.156 eV per atom, from bcc Rb (space group Im-3m), rhombohedral Sb (space group R-3m) and solid Br₂ (space group Cmce).", "Magnetism: no moments survive from a start with parallel spins.", "Band gap (rev-vdW-DF2): 1.77 eV, indirect, from a point near k = (0.08, 0.08, 0) to Γ. At their nearest, the two edges' k-points lie 0.12 Å⁻¹ apart. The least direct gap is 1.78 eV, at Γ. Here k is in the reciprocal axes of the conventional cell."]}, "run_times": {"this_calculation": ["VASP, rev-vdW-DF2 single point (14 atoms, 18 k-points, spin-polarised, light settings): 80 s on 16 vCPUs (AMD EPYC).", "The learned potential PET-OMat, finite-difference Hessian to precondition DFT's relaxation, 2 runs (14 atoms): 9 to 10 s each on 4 vCPUs (AMD EPYC).", "VASP, rev-vdW-DF2 relaxation, 2 runs (14 atoms): 4.2 min (48 k-points, 3 steps) and 5.6 min (18 k-points, 4 steps) on 16 vCPUs (Intel Xeon).", "VASP, rev-vdW-DF2 single point with band energies (14 atoms, 18 k-points, bands at 83 k-points): 6.7 min on 16 vCPUs (Intel Xeon).", "Together these used 4.8 vCPU-hours."]}}